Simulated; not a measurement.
{"formula": "Zn4SeS3", "space_group": "R3m", "property": "point defect", "of": {"defect": "Se on Zn's site", "site": ["Zn", "3a", 0, 0, 0.4963]}, "method": {"name": "DD-RSH-CAM supercell at one k-point, with the atoms held where r²SCAN left them after a search in PBEsol, and corrected for its size", "program": "VASP 6.6.1, with our DFT code for the band gap and the permittivities, and pydefect 0.10.1 for the correction", "known_error": "This sort of defect wasn't checked systematically, but donors' levels deeper than 0.1 eV were 0.4 eV from measured ones on average, and anion vacancies' 0.2 eV."}, "notes": ["Only the nearest neighbours are listed, so longer bonds may be left out.", "The remaining notes are on the crystal's structure and ground state.", "The gap in r²SCAN is typically 20 to 30% too narrow, by our tests."], "caution": "Some of these results are doubtful; see the notes after them.", "values": {"host_band_gap_eV": 3.34, "stable_charges": [2, 1, 0, -1, -2], "further_charges_may_be_stable": true, "transition_levels": [{"charges": "+2/+1", "above_valence_band_eV": 0.23, "below_conduction_band_eV": 3.11}, {"charges": "+1/0", "above_valence_band_eV": 0.65, "below_conduction_band_eV": 2.7}, {"charges": "0/-1", "above_valence_band_eV": 2.06, "below_conduction_band_eV": 1.28}, {"charges": "-1/-2", "above_valence_band_eV": 2.44, "below_conduction_band_eV": 0.9}]}, "structure": {"cell": {"a": 3.859, "c": 37.837}, "sites": [["Zn", "3a", 0, 0, 0], ["Zn", "3a", 0, 0, 0.2445], ["Zn", "3a", 0, 0, 0.4963], ["Zn", "3a", 0, 0, 0.748], ["Se", "3a", 0, 0, 0.3092], ["S", "3a", 0, 0, 0.0615], ["S", "3a", 0, 0, 0.558], ["S", "3a", 0, 0, 0.8097]], "relaxed_in": "r²SCAN", "starting_structure": "a calculated one from the Alexandria database"}, "ground_state": {"method": "r²SCAN", "program": "our DFT code", "energy_above_hull_meV_per_atom": 10, "magnetic_order": "none"}, "notes_on_the_results": {"notes": ["Charges from +4 to −2 were calculated, in a supercell of 56 atoms whose images lie 10.2 Å apart. There, at one mean-value k-point, away from Γ, VASP relaxed 27 defect structures with PBEsol, and then, with r²SCAN, the best at each charge that the defect held. A relaxation stops, often at its first step in the second functional, once it is predicted to gain under 4 meV more in the first or 8 meV in the second, and that gain is counted. One that runs out of steps may have up to 50 meV left. The size correction (after Kumagai and Oba) uses a static permittivity of 8.8. Of three sites it is on the one that is lowest at a charge of +4, by 0.50 and 0.65 eV in PBEsol. Its other charges were started only there, and on another site its levels may differ. Of the four sites that Zn has, only three were calculated.", "VASP then ran DD-RSH-CAM on five of the defect's structures and on the perfect cell, with the atoms held. Those are the states that were stable in r²SCAN or might become so, and the hybrid hasn't tested any other charge. The valence-band top is the perfect cell's highest level, moved by r²SCAN's step from its k-point to the true top, and the gap of 3.3 eV is DD-RSH-CAM's by our DFT code. DD-RSH-CAM's share of exact exchange falls from 100% at short range to 18% at long range, which is the inverse of the crystal's electronic permittivity, and is half way between at 0.4 Å.", "As the Fermi level rises through the gap, the defect's charge seems to go from +2 to +1, then 0, then −1, then −2. (+2/+1) lies 0.23 eV above the valence-band top and 3.11 eV below the conduction-band bottom. (+1/0) lies 0.65 eV above the valence-band top and 2.70 eV below the conduction-band bottom. (0/−1) lies 2.06 eV above the valence-band top and 1.28 eV below the conduction-band bottom. (−1/−2) lies 2.44 eV above the valence-band top and 0.90 eV below the conduction-band bottom.", "Counting from the valence-band top, the study from r²SCAN's energies, in HSE06's gap of 2.7 eV, has (+1/0) at 0.37 eV; (0/−1) at 1.68 eV; (−1/−2) at 1.93 eV. That puts (+1/0) 2.35 eV, (0/−1) 1.04 eV and (−1/−2) 0.79 eV below HSE06's conduction-band bottom.", "At a charge of +2, it has 4 S at 2.35 to 2.53 Å, where Zn had 4 S at 2.35 Å. At a charge of +1, with one unpaired electron and 84% of the atoms' spin on one Se and one S, it has 3 S at 2.39 to 2.47 Å, where Zn had 4 S at 2.35 Å (of which 1 S is now 2.96 Å away), and lies 0.5 Å off the site. At a charge of 0, it has 3 S at 2.42 to 2.47 Å, where Zn had 4 S at 2.35 Å (of which 1 S is now 3.25 Å away), and lies 0.8 Å off the site. At a charge of −1, with one unpaired electron and 67% of the atoms' spin on one Se, it has 2 S at 2.40 to 2.44 Å, where Zn had 4 S at 2.35 Å (of which 2 S are now 2.96 to 3.27 Å away), and lies 1.0 Å off the site. At a charge of −2, it has 2 S at 2.35 to 2.65 Å and 2 Zn at 2.53 to 2.57 Å, where Zn had 4 S at 2.35 Å (of which 2 S are now 3.36 to 3.39 Å away), and lies 1.4 Å off the site, and one S atom has moved 1.0 Å away from the defect's site.", "At a charge of +2, DD-RSH-CAM leaves a force of 0.8 eV/Å, net of any in the perfect cell, on an atom, so that state might gain up to some tenths of an eV by relaxing.", "That near the valence-band top, and at so high a charge, (+2/+1) may not lie in the gap at all, given the error of the correction for the cell's size.", "The study in r²SCAN has these doubts, which the hybrid hasn't tested. A separate search, for the crystal's doping limits, found this defect lower, with a formation energy at the valence-band top of 1.17 eV at a charge of +2 and 1.47 eV at +1, though perhaps on another site. So a stable charge or a level may be missing or wrong here."]}, "run_times": {"this_property": ["Our DFT code, r²SCAN DFPT permittivity and Born charges with their ground state (8 atoms, 98 k-points, 392-point k-mesh for the density and further k-points of its own for the field's response): 23 s on 16 vCPUs (AMD EPYC).", "Our DFT code, RPA@r²SCAN dielectric matrix at one q-point with its ground state (8 atoms, 4 k-points, 679 empty bands, 150 eV screening cutoff): 6 s on 16 vCPUs (AMD EPYC).", "Our DFT code, DD-RSH-CAM single point (8 atoms, 100 k-points): 17 min on 16 vCPUs (Intel Xeon).", "Our DFT code, r²SCAN single point (8 atoms, 100 k-points): 6 s on 4 vCPUs (AMD EPYC).", "Our DFT code, HSE06 single point (8 atoms, 100 k-points): 10 min on 16 vCPUs (AMD EPYC).", "Our DFT code, r²SCAN single point with band energies (8 atoms, 128 k-points, bands at 4 k-points): 7 s on 4 vCPUs (Intel Xeon 6975P-C).", "Our DFT code, r²SCAN DFPT Γ-point phonons, permittivity and Born charges with their ground state (8 atoms, 98 k-points, 392-point k-mesh for the density and further k-points of its own for the field's response): 34 s on 16 vCPUs (AMD EPYC).", "pydefect, finite-size charge corrections, 29 runs: 2 to 4 s each on 4 vCPUs, summing to 81 s.", "Its runs, timed or not, include those on the perfect crystal, and the semilocal search for the defect's structures."]}}